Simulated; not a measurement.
{"formula": "BaPd3Sn2", "space_group": "P6mm", "property": "surface energy and work function", "of": {"face": "(1 0 -1 0)", "termination": "half a plane of BaPd, with Sn at 1.76 Å beneath it as cut"}, "method": {"name": "r²SCAN on a slab", "program": "dft", "known_error": "In our r²SCAN tests, work functions were 0.2 eV too low on average and up to 0.7 (37 faces of 16 crystals), and five elements' mean surface energies within 21% of measurement; compounds' are untested."}, "notes": ["The surface stress is rough: in our test on one face of a metal, it went from 0.8 to 1.9 N/m with the mesh and the thickness.", "The cut leaves half of one plane on each side, and a face that ends in a whole plane can have very different values.", "The cut breaks 11.7 Ba–Sn (3.63 Å), 7.8 Ba–Pd (3.31 Å), 7.8 Pd–Pd (3.05 Å), 7.8 Pd–Sn (2.70 to 2.78 Å) and 3.9 Ba–Ba (4.20 Å) bonds per nm², for the two new faces together.", "The slab is bare and stoichiometric. A learned potential (PET-OMat) chose its cut and starting positions, from which r²SCAN relaxed it, with its middle held. A reconstruction may have been missed, and no other thickness was tried.", "The values leave out spin–orbit coupling."], "caution": "Some of these results are doubtful; see the notes after them.", "structure": {"cell": {"a": 6.104, "c": 4.199}, "sites": [["Ba", "1a", 0, 0, 0], ["Pd", "3c", 0.5, 0, 0.3061], ["Sn", "2b", "1/3", "2/3", 0.7945]], "relaxed_in": "r²SCAN", "starting_structure": "a calculated one, made by putting other elements into a structure from the Materials Project or the Crystallography Open Database and relaxing it with the learned potential PET-OMat", "slab": {"atoms": 36, "thickness_A": 15.9, "surface_cell": {"a": 6.1, "b": 8.4, "gamma": 90.0}}}, "values": {"surface_energy_J_per_m2": 0.68, "work_function_eV": 3.05, "tensile_surface_stress_averaged_over_directions_N_per_m": 1.2, "outer_atoms_move_out_from_slab_middle_A": {"Pd": -0.34, "Ba": -0.14}}, "ground_state": {"method": "r²SCAN", "program": "dft", "energy_above_hull_meV_per_atom": 42, "magnetic_order": "none"}, "notes_on_the_results": {"notes": ["Relaxing moves Ba atoms by up to 1.2 Å, so the values are of a face that has rearranged, and may no longer end as it was cut."]}, "run_times": {"this_property": ["The learned potential PET-OMat, first guess at the structure, which DFT may not use (6 atoms): 9 s on 4 vCPUs (Intel Xeon).", "The learned potential PET-OMat, screening and relaxations of candidate slabs, 3 runs (at most 112 atoms): from 48 s (1 face) to 3.4 min (11 faces) on 16 vCPUs (Intel Xeon), summing to 5.1 min.", "r²SCAN relaxation in a fixed cell, 5 runs (cell with vacuum): from 15 s (24 atoms, 36 k-points, 4 steps) to 2.5 min (48 atoms, 24 k-points, 5 steps) on 16 vCPUs, summing to 5.2 min.", "r²SCAN single point, 7 runs: from 20 s (12 atoms, 864 k-points) to 86 s (48 atoms, 54 k-points, cell with vacuum) on 16 vCPUs, summing to 5.3 min.", "r²SCAN single point, 2 runs (6 atoms): 25 s (1,296 k-points) and 1.9 min (1,728 k-points) on 4 vCPUs (Intel Xeon).", "Together these used 4.3 vCPU-hours.", "These runs were for 5 cuts of its faces together."]}}